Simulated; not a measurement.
{"formula": "MgO", "space_group": "Fm-3m", "property": "point defect", "of": {"defect": "interstitial Li"}, "method": {"name": "HSE06 supercell at one k-point, with the atoms relaxed from where r²SCAN left them after a search in PBEsol, and corrected for its size, with r²SCAN's changes of energy in a larger supercell of 160 atoms", "program": "VASP 6.6.1, with our DFT code for the band gap and the permittivities, and pydefect 0.10.1 for the correction", "known_error": "This sort of defect wasn't checked systematically, but donors' levels deeper than 0.1 eV were 0.3 eV from measured ones on average, and anion vacancies' 0.5 eV; those tests had no larger supercell and no relaxation in the hybrid."}, "notes": ["Charges from +1 to −1 were calculated, in a supercell of 78 atoms whose images lie 9.9 Å apart. There, at one mean-value k-point, away from Γ, VASP relaxed three defect structures with PBEsol, and then, with r²SCAN, the best at each charge that the defect held. A relaxation stops, often at its first step in the second functional, once it is predicted to gain under 4 meV more in the first or 8 meV in the second, and that gain is counted. One that runs out of steps may have up to 50 meV left. The size correction (after Kumagai and Oba) uses a static permittivity of 9.8.", "Only the nearest neighbours are listed, so longer bonds may be left out.", "The remaining notes are on the crystal's structure and ground state.", "The gap in r²SCAN is typically 20 to 30% too narrow, by our tests."], "caution": "Some of these results are doubtful; see the notes after them.", "structure": {"cell": {"a": 4.204}, "sites": [["Mg", "4a", 0, 0, 0], ["O", "4b", 0.5, 0.5, 0.5]], "relaxed_in": "r²SCAN", "starting_structure": "a measured one from the Crystallography Open Database"}, "values": {"host_band_gap_eV": 6.54, "stable_charges": [1, 0], "transition_levels": [{"charges": "+1/0", "above_valence_band_eV": 6.49, "below_conduction_band_eV": 0.05, "kind": "shallow donor"}]}, "ground_state": {"method": "r²SCAN", "program": "our DFT code", "energy_above_hull_meV_per_atom": 0, "magnetic_order": "none"}, "notes_on_the_results": {"notes": ["VASP then relaxed the perfect cell and two of the defect's structures in HSE06, on the same lattice. The perfect cell's atoms hardly moved. The valence-band top is the perfect cell's highest level, moved by r²SCAN's step from its k-point to the true top, and the gap of 6.5 eV is HSE06's by our DFT code.", "With r²SCAN, VASP also relaxed the states that are stable or nearly so in a larger supercell, of 160 atoms whose images lie 12.6 Å apart, and corrected them likewise. That changed their energies by −0.02 eV at +1. HSE06 wasn't run in that cell, and its energies at those charges are given the same changes.", "As the Fermi level rises through the gap, the defect's charge goes from +1 to 0. (+1/0) is shallow: no deeper state of its electron was found, and a hydrogen-like model with a calculated band mass of 0.37 free-electron masses binds it by roughly 0.053 eV. No negative state was found to be stable in the gap.", "Counting from the valence-band top, the study from r²SCAN's energies, in the same gap, has (+1/0) shallow, about 0.053 eV from the conduction-band bottom by a hydrogen-like model.", "At a charge of +1, it has 4 O at 1.78 Å and 4 Mg at 2.07 Å.", "In HSE06 some of the charge is in a band at a charge of 0, so that state is left out.", "The defect's own relaxation in HSE06 gained 0.00 eV at +1.", "These further numbers aren't settled. A state at a charge of 0 isn't counted, since some of the charge is in a band. If it is counted, then by HSE06's own states, at +1 and 0, (+1/0) lies 0.26 eV inside the conduction band. The energy of so spread an electron depends on the cell. At its one k-point, the perfect crystal's lowest empty level lies 0.70 eV above the conduction-band bottom, and the electron gains up to 0.18 eV by exchange with itself.", "A shallow level's depth isn't the hybrid's own, since the model takes its mass and permittivity from the study in r²SCAN. HSE06 often makes so wide a gap too narrow, by a few tenths of an eV or, in the widest, by over 2 eV, so levels may lie further from one edge or both than is given, and one just inside the true gap may be missed.", "The remaining notes are on the crystal's structure and ground state.", "Learned potentials relaxed some other structures of this formula and put them higher, and DFT didn't calculate them, so one may still be lower."]}, "run_times": {"this_property": ["Our DFT code, r²SCAN single point (2 atoms, 8×8×8 k-mesh): 4 s on 4 vCPUs (Intel Xeon).", "Our DFT code, HSE06 single point (2 atoms, 7×7×7 k-mesh): 2 s on 16 vCPUs (Intel Xeon).", "Our DFT code, r²SCAN single point with band energies (2 atoms, 10×10×10 k-mesh, bands at 4 k-points): 6 s on 4 vCPUs (Intel Xeon).", "Our DFT code, r²SCAN DFPT Γ-point phonons, permittivity and Born charges with their ground state (2 atoms, 8×8×8 k-mesh, 8×8×8 k-mesh for the density and further k-points of its own for the field's response): 7 s on 4 vCPUs (Intel Xeon).", "pydefect, finite-size charge corrections, 5 runs: 2 s each on 4 vCPUs, summing to 10 s.", "Its runs, timed or not, include those on the perfect crystal, and the semilocal search for the defect's structures."]}}